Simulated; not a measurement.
{"formula": "LiCo(CO3)2", "space_group": "R-3", "property": "spin–orbit splittings at the band edges", "method": {"name": "r²SCAN with spin–orbit coupling", "program": "our DFT code", "known_error": "In our tests on 11 semiconductors with no atom heavier than tellurium, r²SCAN's split-off energies were typically 5% under the measured ones (in Carrier and Wei, arXiv:cond-mat/0403409), while its gaps are usually too narrow, and its spin splittings have had only one test against measurement (Sakano et al., arXiv:1205.3005)."}, "notes": ["The bands, and so the gap, were made self-consistent with spin–orbit coupling, with no atom moved.", "The crystal has an inversion, which with time reversal keeps every level twofold, so no band's spins are split.", "Coordinates of k are in the reciprocal axes of the conventional cell.", "The remaining notes are on the crystal's structure and ground state.", "In a compound of low-spin Fe, Co or Ni without moments, the gap in r²SCAN+U can be too wide as well as too narrow."], "structure": {"cell": {"a": 4.493, "c": 14.623}, "sites": [["Li", "3a", 0, 0, 0], ["Co", "3b", 0, 0, 0.5], ["C", "6c", 0, 0, 0.2412], ["O", "18f", 0.0184, 0.2942, 0.2429]], "relaxed_in": "r²SCAN+U (U = 2.3 eV on Co)", "starting_structure": "a calculated one from the Materials Project"}, "values": {"r²SCAN_gap_without_the_coupling_eV": 2.18, "r²SCAN_gap_with_the_coupling_eV": 2.17, "valence_top_at": "near k = (0.46, −0.12, 0.65)", "conduction_bottom_at": "near k = (0.06, 0.32, 0.45)", "valence_spin_splitting_meV": 0, "valence_spin_splitting_coefficient_α_eV_Å": 0, "conduction_spin_splitting_meV": 0, "conduction_spin_splitting_coefficient_α_eV_Å": 0}, "ground_state": {"method": "r²SCAN+U", "program": "our DFT code", "energy_above_hull_meV_per_atom": 4, "magnetic_order": "none"}, "repeats": [{"of": "a study of the band edges with spin–orbit coupling", "report": ["VASP calculated the crystal again in r²SCAN with spin–orbit coupling, self-consistently and with no atom moved. VASP's levels were taken at the k-points of our DFT code's edges. The bands without the coupling are our DFT code's.", "Band gap with the coupling: 2.17 eV, indirect, from a point near k = (0.46, −0.12, 0.65) to a point near k = (0.06, 0.32, 0.45). At the valence edge's k-point the direct gap is only 81 meV wider. Here k is in the reciprocal axes of the conventional cell.", "Without the coupling, neither edge is a threefold level that lies clear of the other bands, so no split-off energy is given.", "The crystal has an inversion, which with time reversal keeps every level twofold, so no band's spins are split."]}], "notes_on_the_results": {"notes": ["Without the coupling, neither edge is a threefold level that lies clear of the other bands, so no split-off energy is given.", "The remaining notes are on the crystal's structure and ground state.", "The crystal's relaxation began in space group P-1 with 10 atoms in the primitive cell, and ended within 0.03 Å of the higher symmetry of space group R-3."]}, "run_times": {"this_property": ["Our DFT code, r²SCAN single point (10 atoms, 100 k-points): 7 s on 4 vCPUs (Intel Xeon).", "Our DFT code, r²SCAN single point (10 atoms, 567 k-points): 9 s on 16 vCPUs (Intel Xeon).", "Our DFT code, r²SCAN single point with band energies (10 atoms, 100 k-points, bands at 375 k-points): 9 s on 16 vCPUs (Intel Xeon).", "Our DFT code, r²SCAN single point with band energies, 2 runs (10 atoms, 100 k-points): 10 s (bands at 60 k-points) and 18 s (bands at 122 k-points) on 4 vCPUs (Intel Xeon).", "Our DFT code, r²SCAN+SOC single point with band energies (10 atoms, 100 k-points, with a search for the band edges over many further k-points): 7 s on 16 vCPUs (Intel Xeon).", "Together these used 9.0 vCPU-minutes."]}}